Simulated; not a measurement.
{"formula": "C14H12F2MgO6", "space_group": "P2_1/c", "property": "one free layer's structure and bands, and the energy to peel it off the crystal", "method": {"name": "r²SCAN+rVV10, with HSE06 for the gap that is marked so", "program": "dft", "known_error": "In our tests its exfoliation energies lay within the wide scatter of measurements for three crystals and 35% under the one measurement for a fourth, the gaps of 11 monolayers were on average a fifth narrower than tunnelling spectra give on a substrate (which itself narrows them), and the ionisation energies of three dichalcogenides were within 0.15 eV of the usual values on a substrate, so that with the narrow gaps their affinities came out 0.4 to 0.6 eV too large, while wide-gap BN's ionisation energy was 1.5 eV too small. Those tests were all without HSE06."}, "notes": ["The layer's values leave out spin–orbit coupling.", "The shortest contact between the crystal's layers is H–F.", "The layer was relaxed with about 14 Å of vacuum between its images, keeping its symmetry, and wasn't tested for distortions or unstable vibrations. Its cell is converged to about 0.3% by its stress, with any steps made between relaxations in fixed cells.", "The space group and the ground state are the bulk crystal's, as are the sizes of the errors in the later notes, though their warnings about the method hold for the layer too.", "The remaining notes are on the crystal's structure and ground state.", "The gap in r²SCAN+rVV10 is typically 20 to 30% too narrow, by our tests."], "caution": "Some of these results are doubtful; see the notes after them.", "structure": {"free_layer": {"layer_group_in_its_standard_setting": "p2_1/b11", "cell": {"a": 6.624, "b": 7.041, "gamma": 90.0}, "columns": ["element", "x", "y", "height_Å"], "atoms": [["Mg", 0.0, 0.0, 0.0], ["Mg", 0.5, 0.5, 0.0], ["H", 0.0982, 0.6953, -6.296], ["H", 0.4018, 0.1953, -6.296], ["H", 0.7217, 0.624, -5.315], ["H", 0.7783, 0.124, -5.315], ["H", 0.0213, 0.7637, -3.876], ["H", 0.4787, 0.2637, -3.876], ["H", 0.6449, 0.6851, -2.905], ["H", 0.8551, 0.1851, -2.905], ["H", 0.6316, 0.907, -1.072], ["H", 0.8684, 0.407, -1.072], ["H", 0.6461, 0.1088, -0.439], ["H", 0.8539, 0.6088, -0.439], ["H", 0.1461, 0.3912, 0.439], ["H", 0.3539, 0.8912, 0.439], ["H", 0.1316, 0.593, 1.072], ["H", 0.3684, 0.093, 1.072], ["H", 0.1449, 0.8149, 2.905], ["H", 0.3551, 0.3149, 2.905], ["H", 0.5213, 0.7363, 3.876], ["H", 0.9787, 0.2363, 3.876], ["H", 0.2217, 0.876, 5.315], ["H", 0.2783, 0.376, 5.315], ["H", 0.5982, 0.8047, 6.296], ["H", 0.9018, 0.3047, 6.296], ["C", 0.0871, 0.1591, -5.897], ["C", 0.4129, 0.6591, -5.897], ["C", 0.2147, 0.6954, -5.536], ["C", 0.2853, 0.1954, -5.536], ["C", 0.57, 0.6566, -4.982], ["C", 0.93, 0.1566, -4.982], ["C", 0.1735, 0.7323, -4.203], ["C", 0.3265, 0.2323, -4.203], ["C", 0.5262, 0.6916, -3.649], ["C", 0.9738, 0.1916, -3.649], ["C", 0.1718, 0.2312, -3.254], ["C", 0.3282, 0.7312, -3.254], ["C", 0.2188, 0.2752, -1.837], ["C", 0.2812, 0.7752, -1.837], ["C", 0.7188, 0.2248, 1.837], ["C", 0.7812, 0.7248, 1.837], ["C", 0.6718, 0.2688, 3.254], ["C", 0.8282, 0.7688, 3.254], ["C", 0.0262, 0.8084, 3.649], ["C", 0.4738, 0.3084, 3.649], ["C", 0.6735, 0.7677, 4.203], ["C", 0.8265, 0.2677, 4.203], ["C", 0.07, 0.8434, 4.982], ["C", 0.43, 0.3434, 4.982], ["C", 0.7147, 0.8046, 5.536], ["C", 0.7853, 0.3046, 5.536], ["C", 0.5871, 0.3409, 5.897], ["C", 0.9129, 0.8409, 5.897], ["O", 0.1103, 0.8379, -1.543], ["O", 0.3897, 0.3379, -1.543], ["O", 0.079, 0.2499, -0.962], ["O", 0.421, 0.7499, -0.962], ["O", 0.7232, 0.0144, -0.951], ["O", 0.7768, 0.5144, -0.951], ["O", 0.2232, 0.4856, 0.951], ["O", 0.2768, 0.9856, 0.951], ["O", 0.579, 0.2501, 0.962], ["O", 0.921, 0.7501, 0.962], ["O", 0.6103, 0.6621, 1.543], ["O", 0.8897, 0.1621, 1.543], ["F", 0.0457, 0.1221, -7.184], ["F", 0.4543, 0.6221, -7.184], ["F", 0.5457, 0.3779, 7.184], ["F", 0.9543, 0.8779, 7.184]], "relaxed_in": "r²SCAN+rVV10"}, "bulk_crystal": {"cell": {"a": 14.773, "b": 6.618, "c": 7.112, "beta": 100.89}, "sites": [["Mg", "2a", 0, 0, 0], ["H", "4e", 0.0306, 0.143, 0.4038], ["H", "4e", 0.0747, 0.1289, 0.621], ["H", "4e", 0.2085, 0.1208, 0.9164], ["H", "4e", 0.2522, 0.0162, 0.3881], ["H", "4e", 0.3735, 0.1666, 0.08], ["H", "4e", 0.4163, -0.0293, 0.561], ["C", "4e", 0.1254, 0.7298, 0.287], ["C", "4e", 0.2217, 0.7005, 0.3893], ["C", "4e", 0.2549, 0.5073, 0.4438], ["C", "4e", 0.2794, 0.6322, 0.9308], ["C", "4e", 0.3455, 0.4807, 0.5353], ["C", "4e", 0.3699, 0.6559, 0.0251], ["C", "4e", 0.4008, 0.6506, 0.5738], ["O", "4e", 0.0649, 0.2207, 0.5116], ["O", "4e", 0.0687, 0.5816, 0.2813], ["O", "4e", 0.103, 0.6035, 0.7092], ["F", "4e", 0.4887, 0.6265, 0.6662]], "relaxed_in": "r²SCAN+rVV10", "starting_structure": "a measured one from the Crystallography Open Database"}}, "values": {"exfoliation_energy_meV_per_Å2": 12.7, "exfoliation_energy_meV_per_atom": 9, "layer_band_gap_eV": 3.95, "layer_gap_is_direct": true, "layer_valence_top_at": "Γ", "layer_conduction_bottom_at": "Γ", "layer_band_gap_hse06_eV": 4.74, "layer_ionisation_energy_eV": 6.82, "layer_electron_affinity_eV": 2.87, "layer_magnetic_order": "none", "layer_thickness_between_outermost_nuclei_Å": 14.37, "layer_strain_when_freed_percent": {"least": -1.0, "greatest": 0.1}, "layer_spacing_in_the_crystal_Å": 14.51, "shortest_contact_between_layers_Å": 2.4}, "ground_state": {"method": "r²SCAN+rVV10", "program": "dft", "energy_above_hull_meV_per_atom": 216, "magnetic_order": "none"}, "notes_on_the_results": {"notes": ["The layer changes its shape when it's freed, with atoms moving by up to 0.9 Å.", "Where the edges lie is less sure than the gap, since other valleys may come close.", "In HSE06, by the DFT code, at the same positions and without spin–orbit coupling, the layer's gap is 4.74 eV, direct or nearly so. The crystal's gap in HSE06 is 4.85 eV."]}, "run_times": {"this_property": ["r²SCAN+rVV10 single point, 16 runs (70 atoms): from 16 s (32 k-points) to 30 s (16 k-points, cell with vacuum) on 16 vCPUs, summing to 5.4 min.", "r²SCAN+rVV10 relaxation in a fixed cell, 7 runs (70 atoms): from 37 s (16 k-points, cell with vacuum, 9 steps) to 65 s (16 k-points, cell with vacuum, 15 steps) on 16 vCPUs (AMD EPYC), summing to 5.8 min.", "r²SCAN+rVV10 single point with band energies, 2 runs (70 atoms, 16 k-points, cell with vacuum): 22 s (bands at 10 k-points) and 76 s (bands at 42 k-points) on 16 vCPUs (AMD EPYC).", "HSE06 single point with band energies (70 atoms, 9 k-points, bands at 1 k-point, cell with vacuum): 39 s on 32 vCPUs (AMD EPYC).", "HSE06 single point with band energies (70 atoms, 8 k-points, bands at 3 k-points): 38 s on 16 vCPUs (AMD EPYC).", "Together these used 3.9 vCPU-hours."]}}